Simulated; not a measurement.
{"formula": "LiYMgCl6", "space_group": "P-31c", "property": "refractive index and optical absorption", "method": {"name": "r²SCAN by independent particles, moved to HSE06's gap, without excitons, local fields, phonons or spin–orbit coupling", "program": "dft", "known_error": "In our tests on 54 crystals with direct gaps over 1.2 eV, it missed the refractive index measured below the gap by 3% on average, while Abbe numbers were about a quarter too high, and absorption near the edge was often only half the measured."}, "notes": ["The onsets rest on HSE06's gap, which is too narrow in such halides, and leave out excitons, which lower a real edge and so take back part of that error. In our tests on five, that gap lay from 1.5 eV under the measured edge of absorption to 0.3 above it.", "The remaining notes are on the crystal's structure and ground state.", "The gap of a halide in r²SCAN is typically 25 to 35% too narrow, by our tests."], "structure": {"cell": {"a": 6.502, "c": 11.702}, "sites": [["Li", "2b", 0, 0, 0], ["Y", "2c", "1/3", "2/3", 0.25], ["Mg", "2d", "2/3", "1/3", 0.25], ["Cl", "12i", 0.0156, 0.35, 0.6274]], "relaxed_in": "r²SCAN", "starting_structure": "a calculated one from the Alexandria database"}, "values": {"refractive_index_at_long_wavelengths": 1.73, "electronic_permittivity": 2.99, "refractive_index_at_589_nm": 1.75, "refractive_index_at_589_nm_by_polarisation": {"across c": 1.76, "along c": 1.74}, "birefringence_at_long_wavelengths": 0.023, "birefringence_at_589_nm": 0.025, "abbe_number": 44, "onset_of_direct_absorption_at_1_per_μm_eV": 6.39, "onset_above_band_gap_eV": 0.2, "onset_of_direct_absorption_at_10_per_μm_eV": 6.59, "direct_absorption_at_589_nm_per_μm": 0, "efficiency_of_an_ideal_solar_cell_0.5_μm_thick_by_direct_absorption_percent": 0.0}, "ground_state": {"method": "r²SCAN", "program": "dft", "energy_above_hull_meV_per_atom": 20, "magnetic_order": "none"}, "notes_on_the_results": {"notes": ["Every transition is moved up by 0.91 eV, which makes the least direct gap 6.32 eV, as in HSE06. The band gap in HSE06 is 6.19 eV, and without phonons nothing is absorbed between the two.", "The transition across r²SCAN's least direct gap, at M, is forbidden or nearly so: its Kane energy 2|p|²/m is under 0.01 eV. The first transition at that point whose mean Kane energy is 1 eV or more lies 0.92 eV higher.", "The polarisations' onsets lie close together: their spread, from where one reaches 1 per μm to where all do, is 0.01 eV.", "Up to 13 eV, the mean ε₂, smoothed by 0.1 eV, has peaks of 3.0 at 7.3 eV, 5.1 at 9.4 eV and 4.1 at 10.4 eV."]}, "run_times": {"this_property": ["HSE06 single point with band energies (18 atoms, 18 k-points, bands at 3 k-points): 48 s on 16 vCPUs (Intel Xeon).", "r²SCAN single point with independent-particle optics (18 atoms, 48 k-points, 155 bands, k·p interpolation between the k-points): 97 s on 4 vCPUs (Intel Xeon).", "r²SCAN single point with independent-particle optics (18 atoms, 48 k-points, 1 k-point for the optics, 55 empty bands): 20 s on 4 vCPUs (Intel Xeon).", "Together these used 21 vCPU-minutes."]}}